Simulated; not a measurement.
{"formula": "Cs2OsF6", "space_group": "I4/mmm", "property": "band gap", "method": {"name": "HSE06, without phonons or spin–orbit coupling", "program": "dft", "known_error": "In our one test on a magnet of a 4d or 5d metal HSE06's gap was about 2 eV wider than the measured one, and in 44 magnetic insulators of 3d metals it missed by 0.7 eV on average."}, "notes": ["Whether the gap is direct is judged in the zone of the magnetic cell, which is twice as large as the crystal's primitive cell and folds its bands.", "Spin–orbit coupling, which is left out, may change this gap.", "The remaining notes are on the crystal's structure and ground state.", "The magnetic orders were compared without spin–orbit coupling, which is strong on Os, and can change which is lowest.", "r²SCAN can choose the wrong magnetic order, or give one to a crystal that really has none."], "caution": "The crystal's structure or ground state is in some doubt; see the notes after the results.", "structure": {"cell": {"a": 6.538, "c": 8.697}, "sites": [["Cs", "4d", 0, 0.5, 0.25], ["Os", "2a", 0, 0, 0], ["F", "4e", 0, 0, 0.2197], ["F", "8h", 0.2136, 0.2136, 0]], "relaxed_in": "r²SCAN", "starting_structure": "a calculated one from the Alexandria database"}, "values": {"band_gap_eV": 2.35, "gap_type": "direct", "least_direct_gap_eV": 2.35, "band_gap_with_spin_orbit_eV": null}, "ground_state": {"method": "r²SCAN", "program": "dft", "energy_above_hull_meV_per_atom": 7, "band_gap_eV": 0.77, "band_gap_with_spin_orbit_eV": 0.39, "magnetic_order": "antiferromagnetic", "kind_of_order_is_decided_in_this_method": false}, "notes_on_the_results": {"notes": ["HSE06 with spin–orbit coupling isn't set up here for magnets. The change that the coupling makes in r²SCAN would leave a gap of 1.96 eV, but what it does to this partly filled shell there needn't hold in HSE06.", "The remaining notes are on the crystal's structure and ground state.", "The crystal's relaxation began in space group Fm-3m with 9 atoms in the primitive cell, and didn't keep that symmetry.", "The crystal lies 7 meV per atom above another structure of this formula, one built by analogy with a form of Cs₂ReF₆, in space group P-3m1.", "The magnetic order is undecided, since the lowest states are too close to rank with confidence.", "By the formula's charges, its Os has four 5d electrons, and in an octahedron spin–orbit coupling usually leaves such an ion with no moment (J = 0). So the real crystal may well have no moments on Os, and no order of them. In our tests K₂OsBr₆ and Ba₂YIrO₆ kept their moments even with the coupling, though both are really non-magnetic (Warzanowski et al., doi:10.1103/PhysRevB.108.125120, 2023; and Hammerath et al., arXiv:1707.06027, 2017)."]}, "run_times": {"this_property": ["HSE06 single point with band energies (18 atoms, 32 k-points, bands at 1 k-point, spin-polarised): 19 s on 16 vCPUs (Intel Xeon)."]}}